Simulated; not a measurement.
{"series": "F as an interstitial at the grain boundaries of NiSi2 (fluorite)", "what_changes": "the boundary", "about": "These values are gathered from the members' own records, and the series may have further members that aren't given here. A pair of members is compared in the methods that have both. The methods disagree on it if two put it in opposite orders, each by more than any stated margin, and it's otherwise too close to tell if one is within that margin. Signs are counted likewise. A percentage is null where the mean size is within the margin. Agreement between methods doesn't show that they're right.", "quantities": [{"quantity": "segregation energy, in eV: the guest's lowest form at the boundary less its lowest in the bulk, so negative where it's bound", "methods_and_checks": ["r²SCAN relaxations, from a learned potential's search, with the other methods as single points on those structures, scaled to their own lattices. They're at 0 K, with one guest in a small periodic cell. A guest is kept to its named sort of site, in the bulk too, though it may prefer another. In our tests on 6 cases in conducting compounds, twice the area moved the lowest segregation energy by 0.03 eV on average (3% of the mean size, and at most 0.05 eV), and the change in the work of separation by 0.02 eV on average (2% of the mean size, and at most 0.03 eV). Harder searches on other potentials found a form over 0.05 eV lower, in the bulk or at the boundary, in 1 of 20 random cases, and on the faces in 1 of 20. The wider cells were of NiAl, RuAl and TiN, the searches were in those, ZrN and TaN, and neither had a silicide or an antisite. An added guest in a conducting compound has many forms. Too few measurements could be compared to pass or fail our segregation energies in conducting compounds. Against the only one, a loosely measured free energy in NiAl, r²SCAN bound the guest too strongly, by 438% of the measured size."], "members": [{"member": "Σ3 (111)[1-10] symmetric tilt boundary", "r²SCAN": -2.11, "PBEsol": -1.84, "RPBE": -2.04}, {"member": "Σ11 (113)[1-10] symmetric tilt boundary", "r²SCAN": -2.48, "PBEsol": -2.06, "RPBE": -2.24}, {"member": "Σ5 (310)[001] symmetric tilt boundary", "r²SCAN": -2.4, "PBEsol": -2.07, "RPBE": -2.13}, {"member": "Σ5 (210)[001] symmetric tilt boundary", "note": "In a form that counts at the boundary, the pushed Si atom lies 4.8 Å from the guest. So they're nearly two separate defects, which may gain more by parting further than was allowed. A form that counts at the boundary moves three or more of the host's atoms by over 0.6 Å in this narrow cell, so its energy may depend on the coverage. ", "r²SCAN": -2.81, "PBEsol": -2.39, "RPBE": -2.71}], "agreement": {"margin": 0.05, "all methods": {"on_each_member's_sign": {"agree": 4, "disagree": 0}, "on_each_pair's_order": {"agree": 5, "disagree": 0, "too_close_to_tell": 1}}, "PBEsol against r²SCAN": {"on_each_member's_sign": {"agree": 4, "disagree": 0}, "on_each_pair's_order": {"agree": 5, "disagree": 0, "too_close_to_tell": 1}, "mean_difference": 0.36, "mean_absolute_difference_as_percent_of_the_mean_size": 14.7, "mean_absolute_difference_in_changes_between_members_as_percent_of_their_mean_size": 24.8}, "RPBE against r²SCAN": {"on_each_member's_sign": {"agree": 4, "disagree": 0}, "on_each_pair's_order": {"agree": 6, "disagree": 0}, "mean_difference": 0.17, "mean_absolute_difference_as_percent_of_the_mean_size": 6.9, "mean_absolute_difference_in_changes_between_members_as_percent_of_their_mean_size": 33.9}}}, {"quantity": "change in the ideal work of separation, in eV for each guest, when the boundary is parted into two free faces, with the guest in its lowest form on or just under either face", "methods_and_checks": ["r²SCAN relaxations, from a learned potential's search, with the other methods as single points on those structures, scaled to their own lattices. They're at 0 K, with one guest in a small periodic cell. A guest is kept to its named sort of site, in the bulk too, though it may prefer another. In our tests on 6 cases in conducting compounds, twice the area moved the lowest segregation energy by 0.03 eV on average (3% of the mean size, and at most 0.05 eV), and the change in the work of separation by 0.02 eV on average (2% of the mean size, and at most 0.03 eV). Harder searches on other potentials found a form over 0.05 eV lower, in the bulk or at the boundary, in 1 of 20 random cases, and on the faces in 1 of 20. The wider cells were of NiAl, RuAl and TiN, the searches were in those, ZrN and TaN, and neither had a silicide or an antisite. An added guest in a conducting compound has many forms. Too few measurements could be compared to pass or fail our changes to cohesion in conducting compounds. r²SCAN had the right sign for 0 of 2 guests that mechanical tests find to strengthen NiAl's boundaries, or for 2 of 2 with the guest left where the cut finds it. No other compound was checked."], "members": [{"member": "Σ3 (111)[1-10] symmetric tilt boundary", "r²SCAN": -2.04, "PBEsol": -1.81, "RPBE": -1.83}, {"member": "Σ11 (113)[1-10] symmetric tilt boundary", "r²SCAN": -1.0, "PBEsol": -1.02, "RPBE": -1.11}, {"member": "Σ5 (310)[001] symmetric tilt boundary", "note": "So its faces are metastable, and the value of a guest that disturbs them is unsure by up to about 0.9 eV. ", "r²SCAN": -1.77, "PBEsol": -1.78, "RPBE": -1.74}, {"member": "Σ5 (210)[001] symmetric tilt boundary", "note": "In a form that counts at the boundary, the pushed Si atom lies 4.8 Å from the guest. So they're nearly two separate defects, which may gain more by parting further than was allowed. A form that counts at the boundary moves three or more of the host's atoms by over 0.6 Å in this narrow cell, so its energy may depend on the coverage. In the form with the guest left where that cut finds it, the Si atom that it pushed out lies on the other face, and its energy includes that move.", "r²SCAN": -1.34, "PBEsol": -1.26, "RPBE": -1.21}], "agreement": {"margin": 0.05, "all methods": {"on_each_member's_sign": {"agree": 4, "disagree": 0}, "on_each_pair's_order": {"agree": 5, "disagree": 0, "too_close_to_tell": 1}}, "PBEsol against r²SCAN": {"on_each_member's_sign": {"agree": 4, "disagree": 0}, "on_each_pair's_order": {"agree": 5, "disagree": 0, "too_close_to_tell": 1}, "mean_difference": 0.07, "mean_absolute_difference_as_percent_of_the_mean_size": 5.5, "mean_absolute_difference_in_changes_between_members_as_percent_of_their_mean_size": 23.7}, "RPBE against r²SCAN": {"on_each_member's_sign": {"agree": 4, "disagree": 0}, "on_each_pair's_order": {"agree": 6, "disagree": 0}, "mean_difference": 0.065, "mean_absolute_difference_as_percent_of_the_mean_size": 7.8, "mean_absolute_difference_in_changes_between_members_as_percent_of_their_mean_size": 29.9}}}]}